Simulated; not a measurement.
{"formula": "La7HgBr12", "space_group": "R-3", "property": "magnetic ordering temperature, exchange couplings and magnons", "method": {"name": "r²SCAN+rVV10 fit to collinear orders' energies, with a classical Monte Carlo", "program": "The DFT code and UppASD 6.0.2", "known_error": "Our tests had too few crystals with such spins to give its error."}, "notes": ["These values belong to the calculated collinear order, which may well not be the real one, and another order would have others.", "The couplings are from the energies of collinear orders, with the relaxed crystal held. 6 runs were made, in cells of up to 40 atoms. The k-meshes have 18 to 27 points.", "The Curie–Weiss temperature is much rougher than an ordering temperature, and can have the wrong sign where couplings compete.", "A coupling's neighbours are the number of such pairs that an atom of its first site has, on average.", "With the same couplings, quantum spins S would have mean-field and Curie–Weiss temperatures (S + 1)/S times as large as these classical ones.", "An element's sites are numbered as they come in the structure.", "The values leave out spin–orbit coupling.", "The remaining notes are on the crystal's structure and ground state.", "r²SCAN+rVV10 can choose the wrong magnetic order, or give one to a crystal that really has none."], "caution": "Some of these results are doubtful; see the notes after them.", "values": {"neel_temperature_K": null, "mean_field_temperature_K": 74, "curie_weiss_temperature_K": -74, "model_keeps_the_order": true, "magnon_bandwidth_meV": 19, "mean_spins_with_what_they_induce_μB": {"La1": 2.0}, "chief_couplings": [{"pair": "La1–La1", "distance_Å": 9.03, "neighbours": 2, "spins": "opposed", "J_meV": -9.6}]}, "structure": {"cell": {"a": 16.117, "c": 9.032}, "sites": [["La", "3a", 0, 0, 0], ["La", "18f", 0.0479, 0.1725, 0.2994], ["Hg", "3b", 0, 0, 0.5], ["Br", "18f", 0.0408, 0.5987, 0.1579], ["Br", "18f", 0.0548, 0.1974, 0.8587]], "relaxed_in": "r²SCAN+rVV10", "starting_structure": "a calculated one from the Alexandria database"}, "ground_state": {"method": "r²SCAN+rVV10", "program": "dft", "energy_above_hull_meV_per_atom": 45, "magnetic_order": "antiferromagnetic", "kind_of_order_is_decided_in_this_method": false}, "notes_on_the_results": {"notes": ["No d or f shell in it has a moment of over 0.25 μB, so the model takes the atoms with the largest moments for its spins. Such moments needn't act as rigid spins, so its temperatures may be far off.", "They are fitted to E = −Σ J e·e over pairs of unit vectors, so a positive J favours parallel spins. There are 2 couplings, out to 9.8 Å, which take in those of longer bonds. Of the couplings, 1 is too small to tell from none, and taken as none. The fit misses the energies by 0.70 meV per spin, where those energies span 20 meV per spin. So large a misfit could hide weak couplings that matter, so the results are rough.", "All of one atom's couplings add up to: La1 +19.1 meV. In such a sum each counts as positive where it favours this order. In the model, parallel spins lie 19 meV per spin above this order, with the structure held.", "In the model this order is stable against every small turn, so no spiral, canting or other order lies lower.", "In a classical Monte Carlo (UppASD) it orders at 2.4 K, against 74 K in mean field. Its couplings of over a twentieth of the strongest join the spins only into chains. The Monte Carlo's figure then rests on what little holds the order together, and on the shape of the sample that was simulated, so it isn't given as a value. Whether and where the real crystal orders would also depend on quantum fluctuations and on the anisotropy, which is left out.", "The magnons are from linear spin-wave theory without anisotropy, and long waves travel at 26 km/s in the fastest direction. The long waves' speed in the slowest direction couldn't be settled. But the long waves depend too much on distant couplings for that to be given as a value.", "The remaining notes are on the crystal's structure and ground state.", "The ground state's band edges weren't searched for again with spin–orbit coupling, so its gap with that may be too wide.", "In r²SCAN+rVV10, a gap as narrow as this crystal's is often half the real one, or less."]}, "run_times": {"this_property": ["r²SCAN+rVV10 single point, 6 runs (40 atoms, spin-polarised): from 14 s to 57 s (both of those: 18 k-points) on 16 vCPUs, summing to 3.8 min.", "UppASD, classical Heisenberg Monte Carlo temperature scan with the model's ground state and spin waves (2 spins and 2 couplings per cell, supercells of some thousands of spins): 30 s on 16 vCPUs (AMD EPYC).", "Together these used 69 vCPU-minutes."]}}